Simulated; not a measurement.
{"formula": "La2Ni3RuSb4", "space_group": "P-4m2", "property": "electric field gradients and quadrupole couplings", "method": {"name": "r²SCAN", "program": "our DFT code", "known_error": "In our tests on 74 crystals, none a known magnet or with a U, 83 quadrupole couplings lay typically 10% from the measured ones, but small ones can be far off, and in four salts with nearly degenerate d orbitals Fe's Mössbauer splittings were mostly 1.6 to 3 times too large."}, "notes": ["The gradients are for atoms at rest. Vzz is the tensor's principal value of largest size. A coupling is the size of eQVzz/h, for the isotope's tabulated quadrupole moment Q (Stone, IAEA, INDC(NDS)-0833, 2021). A site's number counts its element's sites in the structure's order.", "Spin–orbit coupling is left out, which can move the gradients at and beside Sb. In our tests it moved some heavy elements' by next to nothing, and Bi's in Bi₂Se₃ by over half.", "The gradients are those of the magnetic state, whose order, uneven filling of the orbitals or slight distortion can give a site a gradient or an asymmetry that the structure's symmetry forbids. Where it makes a site's atoms differ, the largest is given. An NQR line leaves out the hyperfine field of that order, which would split it.", "The remaining notes are on the crystal's structure and ground state.", "The magnetic orders were compared without spin–orbit coupling, which is strong on Ru, and can change which is lowest.", "r²SCAN can give a metal moments that are too large, or that the real one lacks, and can choose the wrong order."], "caution": "Some of these results are doubtful; see the notes after them.", "structure": {"cell": {"a": 4.503, "c": 10.184}, "sites": [["La", "2g", 0, 0.5, 0.2443], ["Ni", "1a", 0, 0, 0], ["Ni", "2g", 0, 0.5, 0.6181], ["Ru", "1b", 0.5, 0.5, 0], ["Sb", "1c", 0.5, 0.5, 0.5], ["Sb", "1d", 0, 0, 0.5], ["Sb", "2g", 0, 0.5, 0.8666]], "relaxed_in": "r²SCAN", "starting_structure": "a calculated one from the Alexandria database"}, "values": {"sites": {"La": {"Vzz_1e21_V_per_m2": -1.62, "asymmetry": 0.68, "isotope": "139La", "quadrupole_coupling_size_MHz": 8.06, "highest_NQR_line_MHz": 1.64}, "Ni1": {"Vzz_1e21_V_per_m2": -5.1, "asymmetry": 0.0, "isotope": "61Ni", "quadrupole_coupling_size_MHz": 20.0, "highest_NQR_line_MHz": 9.98}, "Ni2": {"Vzz_1e21_V_per_m2": 0.86, "asymmetry": 0.15, "isotope": "61Ni", "quadrupole_coupling_size_MHz": 3.37, "highest_NQR_line_MHz": 1.69}, "Ru": {"Vzz_1e21_V_per_m2": -6.55, "asymmetry": 0.0, "isotope": "101Ru", "quadrupole_coupling_size_MHz": 72.9, "highest_NQR_line_MHz": 21.9}, "Sb1": {"Vzz_1e21_V_per_m2": -19.3, "asymmetry": 0.0, "Vzz_axis": "along c", "isotope": "121Sb", "quadrupole_coupling_size_MHz": 253, "highest_NQR_line_MHz": 76.0}, "Sb2": {"Vzz_1e21_V_per_m2": -17.9, "asymmetry": 0.0, "Vzz_axis": "along c", "isotope": "121Sb", "quadrupole_coupling_size_MHz": 236, "highest_NQR_line_MHz": 70.7}, "Sb3": {"Vzz_1e21_V_per_m2": -5.14, "asymmetry": 0.89, "Vzz_axis": "at right angles to c", "isotope": "121Sb", "quadrupole_coupling_size_MHz": 67.4, "highest_NQR_line_MHz": 18.2}}}, "ground_state": {"method": "r²SCAN", "program": "our DFT code", "energy_above_hull_meV_per_atom": 46, "magnetic_order": "ferromagnetic", "kind_of_order_is_decided_in_this_method": false}, "notes_on_the_results": {"notes": ["By Löwdin's projections, Sb1's p orbital along the axis of Vzz holds 1.32 electrons, and the two across it 1.10 each on average; Sb2's p orbital along the axis of Vzz holds 1.32 electrons, and the two across it 1.11 each on average; Sb3's p orbital along the axis of Vzz holds 1.19 electrons, and the two across it 1.22 each on average. These counts move charge from anions to cations, so they compare only between sites with like neighbours, and to about 0.03 electron. In our tests such counts followed large changes of a gradient, but not always those of about 10%.", "The gradient at Ni1 and Ni2 is less sure than the known error says. In our repeats of gradients over 0.3 × 10²¹ V/m² that passed our other checks, our DFT code's and VASP's sizes differed by over a quarter at 17 of 48 sites of Ni and 12 of 44 of Ir, against 4% of all others.", "At La, Ni1, Ni2 and Ru, a coarser mesh of k-points may change the gradient by up to a quarter, or by 0.04 × 10²¹ V/m² where it is small.", "Where the asymmetry is near 1, Vzz's sign and axis say little.", "The remaining notes are on the crystal's structure and ground state.", "The magnetic order is undecided, since the lowest states are too close to rank with confidence."]}, "run_times": {"this_property": ["Our DFT code, r²SCAN single point with electric field gradients, 2 runs (10 atoms, spin-polarised): 1.9 min (968 k-points) and 4.3 min (1,960 k-points) on 16 vCPUs (Intel Xeon).", "Our DFT code, r²SCAN single point (10 atoms, 512 k-points, spin-polarised): 2.8 min on 16 vCPUs (Intel Xeon).", "Together these used 2.4 vCPU-hours."]}}